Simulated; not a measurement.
{"series": "Ions by the loss of X from SeX2, in the gas", "what_changes": "the ligand X", "about": "These values are gathered from the members' own records, and the series may have further members that aren't given here. A pair of members is compared in the methods that have both. The methods disagree on it if two put it in opposite orders, each by more than any stated margin, and it's otherwise too close to tell if one is within that margin. Signs are counted likewise. A percentage is null where the mean size is within the margin. Agreement between methods doesn't show that they're right.", "quantities": [{"quantity": "the threshold at 0 K of dissociative attachment, with the electron on what is lost, in eV", "methods_and_checks": ["A threshold is the least energy that an electron has to bring for the parts at rest, with no barrier or resonance calculated, and a negative one means that the step gives out energy. Single points in PySCF, in a triple-zeta basis with diffuse functions (quadruple zeta for CCSD(T)), on ωB97X-D3(BJ) structures, with a shared spin–orbit shift and, unless the value is vertical, zero-point energy. A member may never have been made. Each ion has the lowest form that any start reached. Other isomers weren't searched for, and may lie lower. Thresholds of attachment aren't checked against measurements."], "members": [{"member": "e⁻ + H2Se → SeH + H⁻ (X = H)", "ωB97M-V": 2.49, "PBE0-D3(BJ)": 2.65, "r²SCAN-D4": 2.6, "B2GP-PLYP-D3(BJ)": 2.69, "CCSD(T)": 2.57}, {"member": "e⁻ + SeMe2 → SeMe + CH3⁻ (X = Me)", "ωB97M-V": 2.54, "PBE0-D3(BJ)": 2.67, "r²SCAN-D4": 2.57, "B2GP-PLYP-D3(BJ)": 2.59, "CCSD(T)": 2.56}, {"member": "e⁻ + SeEt2 → SeEt + C2H5⁻ (X = Et)", "ωB97M-V": 2.79, "PBE0-D3(BJ)": 2.92, "r²SCAN-D4": 2.82, "B2GP-PLYP-D3(BJ)": 2.86, "CCSD(T)": 2.84}, {"member": "e⁻ + Se(iPr)2 → Se(iPr) + iPr⁻ (X = iPr, isopropyl)", "ωB97M-V": 2.8, "PBE0-D3(BJ)": 2.86, "r²SCAN-D4": 2.74, "B2GP-PLYP-D3(BJ)": 2.85, "CCSD(T)": 2.83}, {"member": "e⁻ + Se(tBu)2 → Se(tBu) + tBu⁻ (X = tBu, tert-butyl)", "ωB97M-V": 2.47, "PBE0-D3(BJ)": 2.48, "r²SCAN-D4": 2.33, "B2GP-PLYP-D3(BJ)": 2.49, "CCSD(T)": 2.47}, {"member": "e⁻ + Se(CF3)2 → Se(CF3) + CF3⁻ (X = CF3, trifluoromethyl)", "ωB97M-V": 0.88, "PBE0-D3(BJ)": 1.09, "r²SCAN-D4": 1.07, "B2GP-PLYP-D3(BJ)": 0.93, "CCSD(T)": 0.93}, {"member": "e⁻ + Se(vinyl)2 → Se(vinyl) + C2H3⁻ (X = vinyl, vinyl)", "ωB97M-V": 2.29, "PBE0-D3(BJ)": 2.47, "r²SCAN-D4": 2.37, "B2GP-PLYP-D3(BJ)": 2.43, "CCSD(T)": 2.36}, {"member": "e⁻ + SePh2 → SePh + Ph⁻ (X = Ph)", "ωB97M-V": 1.92, "PBE0-D3(BJ)": 2.09, "r²SCAN-D4": 1.99, "B2GP-PLYP-D3(BJ)": 2.11}, {"member": "e⁻ + Se(SiH3)2 → Se(SiH3) + SiH3⁻ (X = SiH3, silyl)", "ωB97M-V": 1.81, "PBE0-D3(BJ)": 1.9, "r²SCAN-D4": 1.85, "B2GP-PLYP-D3(BJ)": 2.01, "CCSD(T)": 1.87}, {"member": "e⁻ + Se(SiMe3)2 → Se(SiMe3) + SiMe3⁻ (X = SiMe3, trimethylsilyl)", "ωB97M-V": 2.67, "PBE0-D3(BJ)": 2.78, "r²SCAN-D4": 2.72, "B2GP-PLYP-D3(BJ)": 2.8, "CCSD(T)": 2.67}, {"member": "e⁻ + SeF2 → SeF + F⁻ (X = F)", "ωB97M-V": 0.2, "PBE0-D3(BJ)": 0.25, "r²SCAN-D4": 0.28, "B2GP-PLYP-D3(BJ)": 0.12, "CCSD(T)": 0.23}, {"member": "e⁻ + SeCl2 → SeCl + Cl⁻ (X = Cl)", "ωB97M-V": -1.13, "PBE0-D3(BJ)": -1.01, "r²SCAN-D4": -1.06, "B2GP-PLYP-D3(BJ)": -1.12, "CCSD(T)": -1.09}, {"member": "e⁻ + SeBr2 → SeBr + Br⁻ (X = Br)", "ωB97M-V": -1.34, "PBE0-D3(BJ)": -1.21, "r²SCAN-D4": -1.27, "B2GP-PLYP-D3(BJ)": -1.28, "CCSD(T)": -1.32}, {"member": "e⁻ + SeI2 → SeI + I⁻ (X = I)", "ωB97M-V": -1.53, "PBE0-D3(BJ)": -1.4, "r²SCAN-D4": -1.49, "B2GP-PLYP-D3(BJ)": -1.41, "CCSD(T)": -1.48}, {"member": "e⁻ + Se(NCO)2 → Se(NCO) + NCO⁻ (X = NCO, isocyanato)", "ωB97M-V": -1.04, "PBE0-D3(BJ)": -0.93, "r²SCAN-D4": -0.97, "B2GP-PLYP-D3(BJ)": -1.05, "CCSD(T)": -1.07}, {"member": "e⁻ + Se(NH2)2 → Se(NH2) + NH2⁻ (X = NH2, amido)", "ωB97M-V": 1.62, "PBE0-D3(BJ)": 1.72, "r²SCAN-D4": 1.61, "B2GP-PLYP-D3(BJ)": 1.59, "CCSD(T)": 1.61}, {"member": "e⁻ + Se(NHMe)2 → Se(NHMe) + NHMe⁻ (X = NHMe, methylamido)", "ωB97M-V": 1.69, "PBE0-D3(BJ)": 1.74, "r²SCAN-D4": 1.63, "B2GP-PLYP-D3(BJ)": 1.69, "CCSD(T)": 1.73}, {"member": "e⁻ + Se(NMe2)2 → Se(NMe2) + NMe2⁻ (X = NMe2, dimethylamido)", "ωB97M-V": 1.31, "PBE0-D3(BJ)": 1.3, "r²SCAN-D4": 1.14, "B2GP-PLYP-D3(BJ)": 1.31, "CCSD(T)": 1.39}, {"member": "e⁻ + Se(NEtMe)2 → Se(NEtMe) + NEtMe⁻ (X = NEtMe, ethylmethylamido)", "ωB97M-V": 1.18, "PBE0-D3(BJ)": 1.17, "r²SCAN-D4": 0.99, "B2GP-PLYP-D3(BJ)": 1.17, "CCSD(T)": 1.24}, {"member": "e⁻ + Se(OH)2 → Se(OH) + OH⁻ (X = OH, hydroxo)", "ωB97M-V": 1.14, "PBE0-D3(BJ)": 1.23, "r²SCAN-D4": 1.19, "B2GP-PLYP-D3(BJ)": 1.07, "CCSD(T)": 1.12}, {"member": "e⁻ + Se(OMe)2 → Se(OMe) + OCH3⁻ (X = OMe, methoxo)", "ωB97M-V": 0.9, "PBE0-D3(BJ)": 0.9, "r²SCAN-D4": 0.85, "B2GP-PLYP-D3(BJ)": 0.9, "CCSD(T)": 0.96}, {"member": "e⁻ + Se(OEt)2 → Se(OEt) + OEt⁻ (X = OEt, ethoxo)", "ωB97M-V": 0.79, "PBE0-D3(BJ)": 0.79, "r²SCAN-D4": 0.72, "B2GP-PLYP-D3(BJ)": 0.79, "CCSD(T)": 0.86}, {"member": "e⁻ + Se(OiPr)2 → Se(OiPr) + OiPr⁻ (X = OiPr, isopropoxo)", "ωB97M-V": 0.72, "PBE0-D3(BJ)": 0.73, "r²SCAN-D4": 0.64, "B2GP-PLYP-D3(BJ)": 0.71, "CCSD(T)": 0.78}, {"member": "e⁻ + Se(SH)2 → Se(SH) + SH⁻ (X = SH, sulfanyl)", "ωB97M-V": -0.13, "PBE0-D3(BJ)": -0.01, "r²SCAN-D4": -0.1, "B2GP-PLYP-D3(BJ)": -0.08, "CCSD(T)": -0.13}, {"member": "e⁻ + Se(SMe)2 → Se(SMe) + SMe⁻ (X = SMe, methanethiolato)", "ωB97M-V": 0.3, "PBE0-D3(BJ)": 0.41, "r²SCAN-D4": 0.32, "B2GP-PLYP-D3(BJ)": 0.35, "CCSD(T)": 0.31}], "agreement": {"margin": 0.05, "all methods": {"on_each_member's_sign": {"agree": 24, "disagree": 0, "too_close_to_tell": 1}, "on_each_pair's_order": {"agree": 288, "disagree": 2, "too_close_to_tell": 10}}, "PBE0-D3(BJ) against ωB97M-V": {"on_each_member's_sign": {"agree": 24, "disagree": 0, "too_close_to_tell": 1}, "on_each_pair's_order": {"agree": 293, "disagree": 0, "too_close_to_tell": 7}, "mean_difference": 0.09, "mean_absolute_difference_as_percent_of_the_mean_size": 6.1, "mean_absolute_difference_in_changes_between_members_as_percent_of_their_mean_size": 4.7}, "r²SCAN-D4 against ωB97M-V": {"on_each_member's_sign": {"agree": 25, "disagree": 0}, "on_each_pair's_order": {"agree": 289, "disagree": 1, "too_close_to_tell": 10}, "mean_difference": 0.008, "mean_absolute_difference_as_percent_of_the_mean_size": 4.9, "mean_absolute_difference_in_changes_between_members_as_percent_of_their_mean_size": 6.5}, "B2GP-PLYP-D3(BJ) against ωB97M-V": {"on_each_member's_sign": {"agree": 25, "disagree": 0}, "on_each_pair's_order": {"agree": 294, "disagree": 0, "too_close_to_tell": 6}, "mean_difference": 0.0472, "mean_absolute_difference_as_percent_of_the_mean_size": 4.2, "mean_absolute_difference_in_changes_between_members_as_percent_of_their_mean_size": 5.7}, "CCSD(T) against ωB97M-V": {"on_each_member's_sign": {"agree": 24, "disagree": 0}, "on_each_pair's_order": {"agree": 270, "disagree": 0, "too_close_to_tell": 6}, "mean_difference": 0.0342, "mean_absolute_difference_as_percent_of_the_mean_size": 2.6, "mean_absolute_difference_in_changes_between_members_as_percent_of_their_mean_size": 2.4}}}, {"quantity": "the threshold at 0 K of dissociative ionisation, in eV", "methods_and_checks": ["A threshold is the least energy that an electron has to bring for the parts at rest, with no barrier or resonance calculated, and a negative one means that the step gives out energy. Single points in PySCF, in a triple-zeta basis with diffuse functions (quadruple zeta for CCSD(T)), on ωB97X-D3(BJ) structures, with a shared spin–orbit shift and, unless the value is vertical, zero-point energy. A member may never have been made. Each ion has the lowest form that any start reached. Other isomers weren't searched for, and may lie lower. The check that follows covers only the members that are marked as within it. On 16 measured thresholds of dissociative ionisation (of halomethanes, three hydrides and three carbonyls), ωB97M-V is off by a mean of 0.25 eV (2.1%), which passes the limit of 3% that was set beforehand, as do its trends."], "members": [{"member": "e⁻ + H2Se → SeH⁺ + H + 2 e⁻ (X = H)", "ωB97M-V": 13.03, "PBE0-D3(BJ)": 13.01, "r²SCAN-D4": 13.09, "B2GP-PLYP-D3(BJ)": 12.92, "CCSD(T)": 13.04}, {"member": "e⁻ + SeMe2 → SeMe⁺ + CH3 + 2 e⁻ (X = Me)", "ωB97M-V": 11.44, "PBE0-D3(BJ)": 11.41, "r²SCAN-D4": 11.25, "B2GP-PLYP-D3(BJ)": 11.36, "CCSD(T)": 11.48}, {"member": "e⁻ + Se(iPr)2 → Se(iPr)⁺ + iPr + 2 e⁻ (X = iPr, isopropyl)", "ωB97M-V": 11.04, "PBE0-D3(BJ)": 10.91, "r²SCAN-D4": 10.78, "B2GP-PLYP-D3(BJ)": 10.99, "CCSD(T)": 11.16}, {"member": "e⁻ + Se(tBu)2 → Se(tBu)⁺ + tBu + 2 e⁻ (X = tBu, tert-butyl)", "ωB97M-V": 10.74, "PBE0-D3(BJ)": 10.55, "r²SCAN-D4": 10.42, "B2GP-PLYP-D3(BJ)": 10.7, "CCSD(T)": 10.88}, {"member": "e⁻ + Se(CF3)2 → Se(CF3)⁺ + CF3 + 2 e⁻ (X = CF3, trifluoromethyl)", "ωB97M-V": 12.67, "PBE0-D3(BJ)": 12.47, "r²SCAN-D4": 12.45, "B2GP-PLYP-D3(BJ)": 12.51, "CCSD(T)": 12.65}, {"member": "e⁻ + Se(vinyl)2 → Se(vinyl)⁺ (rearranged) + C2H3 + 2 e⁻ (X = vinyl, vinyl)", "note": "Se(vinyl)⁺ has 1 new Se–C contact at a bonding distance (2.01 Å). So this value isn't comparable with an intact ion's. The triplet of Se(vinyl)⁺ lies too close to its singlet to be sure of its spin.", "ωB97M-V": 11.54, "PBE0-D3(BJ)": 11.48, "r²SCAN-D4": 11.32, "B2GP-PLYP-D3(BJ)": 11.48, "CCSD(T)": 11.48}, {"member": "e⁻ + SePh2 → SePh⁺ + Ph + 2 e⁻ (X = Ph)", "ωB97M-V": 11.29, "PBE0-D3(BJ)": 11.15, "r²SCAN-D4": 10.95, "B2GP-PLYP-D3(BJ)": 11.36}, {"member": "e⁻ + Se(SiH3)2 → Se(SiH3)⁺ + SiH3 + 2 e⁻ (X = SiH3, silyl)", "ωB97M-V": 12.34, "PBE0-D3(BJ)": 12.29, "r²SCAN-D4": 12.24, "B2GP-PLYP-D3(BJ)": 12.3, "CCSD(T)": 12.34}, {"member": "e⁻ + Se(SiMe3)2 → Se(SiMe3)⁺ + SiMe3 + 2 e⁻ (X = SiMe3, trimethylsilyl)", "ωB97M-V": 12.01, "PBE0-D3(BJ)": 11.86, "r²SCAN-D4": 11.79, "B2GP-PLYP-D3(BJ)": 11.97, "CCSD(T)": 12.05}, {"member": "e⁻ + SeF2 → SeF⁺ + F + 2 e⁻ (X = F)", "ωB97M-V": 13.34, "PBE0-D3(BJ)": 13.24, "r²SCAN-D4": 13.31, "B2GP-PLYP-D3(BJ)": 13.22, "CCSD(T)": 13.34}, {"member": "e⁻ + SeCl2 → SeCl⁺ + Cl + 2 e⁻ (X = Cl)", "ωB97M-V": 11.79, "PBE0-D3(BJ)": 11.79, "r²SCAN-D4": 11.75, "B2GP-PLYP-D3(BJ)": 11.66, "CCSD(T)": 11.76}, {"member": "e⁻ + SeBr2 → SeBr⁺ + Br + 2 e⁻ (X = Br)", "ωB97M-V": 11.02, "PBE0-D3(BJ)": 11.11, "r²SCAN-D4": 11.07, "B2GP-PLYP-D3(BJ)": 11.0, "CCSD(T)": 11.06}, {"member": "e⁻ + SeI2 → SeI⁺ + I + 2 e⁻ (X = I)", "ωB97M-V": 10.24, "PBE0-D3(BJ)": 10.3, "r²SCAN-D4": 10.19, "B2GP-PLYP-D3(BJ)": 10.21, "CCSD(T)": 10.23}, {"member": "e⁻ + Se(NCO)2 → Se(NCO)⁺ + NCO + 2 e⁻ (X = NCO, isocyanato)", "ωB97M-V": 11.49, "PBE0-D3(BJ)": 11.46, "r²SCAN-D4": 11.33, "B2GP-PLYP-D3(BJ)": 11.55, "CCSD(T)": 11.59}, {"member": "e⁻ + Se(NH2)2 → Se(NH2)⁺ + NH2 + 2 e⁻ (X = NH2, amido)", "note": "In ωB97M-V, Se(NH2)⁺ is a mixture of spins (⟨S²⟩ is 0.27, against 0.00 for a pure singlet), and no energy is corrected for that.", "ωB97M-V": 10.83, "PBE0-D3(BJ)": 10.85, "r²SCAN-D4": 10.74, "B2GP-PLYP-D3(BJ)": 10.8, "CCSD(T)": 10.8}, {"member": "e⁻ + Se(NHMe)2 → Se(NHMe)⁺ + NHMe + 2 e⁻ (X = NHMe, methylamido)", "ωB97M-V": 10.18, "PBE0-D3(BJ)": 10.18, "r²SCAN-D4": 10.01, "B2GP-PLYP-D3(BJ)": 10.08, "CCSD(T)": 10.12}, {"member": "e⁻ + Se(NMe2)2 → Se(NMe2)⁺ + NMe2 + 2 e⁻ (X = NMe2, dimethylamido)", "ωB97M-V": 9.53, "PBE0-D3(BJ)": 9.5, "r²SCAN-D4": 9.31, "B2GP-PLYP-D3(BJ)": 9.42, "CCSD(T)": 9.49}, {"member": "e⁻ + Se(NEtMe)2 → Se(NEtMe)⁺ + NEtMe + 2 e⁻ (X = NEtMe, ethylmethylamido)", "ωB97M-V": 9.36, "PBE0-D3(BJ)": 9.3, "r²SCAN-D4": 9.1, "B2GP-PLYP-D3(BJ)": 9.26, "CCSD(T)": 9.34}, {"member": "e⁻ + Se(OH)2 → Se(OH)⁺ + OH + 2 e⁻ (X = OH, hydroxo)", "ωB97M-V": 11.97, "PBE0-D3(BJ)": 11.9, "r²SCAN-D4": 11.88, "B2GP-PLYP-D3(BJ)": 11.89, "CCSD(T)": 12.04}, {"member": "e⁻ + Se(OMe)2 → Se(OMe)⁺ + OCH3 + 2 e⁻ (X = OMe, methoxo)", "ωB97M-V": 11.1, "PBE0-D3(BJ)": 10.96, "r²SCAN-D4": 10.89, "B2GP-PLYP-D3(BJ)": 11.05, "CCSD(T)": 11.25}, {"member": "e⁻ + Se(OEt)2 → Se(OEt)⁺ + OEt + 2 e⁻ (X = OEt, ethoxo)", "note": "OEt keeps 1 imaginary mode, of up to 64i cm⁻¹, which pushing the atoms that way didn't remove.", "ωB97M-V": 10.89, "PBE0-D3(BJ)": 10.74, "r²SCAN-D4": 10.66, "B2GP-PLYP-D3(BJ)": 10.87, "CCSD(T)": 11.08}, {"member": "e⁻ + Se(OiPr)2 → Se(OiPr)⁺ + OiPr + 2 e⁻ (X = OiPr, isopropoxo)", "ωB97M-V": 10.84, "PBE0-D3(BJ)": 10.68, "r²SCAN-D4": 10.57, "B2GP-PLYP-D3(BJ)": 10.79, "CCSD(T)": 11.03}, {"member": "e⁻ + Se(SH)2 → Se(SH)⁺ + SH + 2 e⁻ (X = SH, sulfanyl)", "note": "The methods disagree on the spin of Se(SH)⁺: the singlet is lower in ωB97M-V, by up to 0.02 eV. The relaxed Se(SH)⁺ is taken as the triplet in every method.", "ωB97M-V": 11.22, "PBE0-D3(BJ)": 11.24, "r²SCAN-D4": 11.15, "B2GP-PLYP-D3(BJ)": 11.13, "CCSD(T)": 11.23}, {"member": "e⁻ + Se(SMe)2 → Se(SMe)⁺ + SMe + 2 e⁻ (X = SMe, methanethiolato)", "note": "In the reference determinant of CCSD(T), Se(SMe)⁺ is a mixture of spins (⟨S²⟩ is 0.41, against 0.00 for a pure singlet), which makes CCSD(T) less sure.", "ωB97M-V": 10.6, "PBE0-D3(BJ)": 10.64, "r²SCAN-D4": 10.53, "B2GP-PLYP-D3(BJ)": 10.53, "CCSD(T)": 10.55}], "agreement": {"margin": 0.05, "all methods": {"on_each_member's_sign": {"agree": 24, "disagree": 0}, "on_each_pair's_order": {"agree": 255, "disagree": 9, "too_close_to_tell": 12}}, "PBE0-D3(BJ) against ωB97M-V": {"on_each_member's_sign": {"agree": 24, "disagree": 0}, "on_each_pair's_order": {"agree": 263, "disagree": 4, "too_close_to_tell": 9}, "mean_difference": -0.0617, "mean_absolute_difference_as_percent_of_the_mean_size": 0.7, "mean_absolute_difference_in_changes_between_members_as_percent_of_their_mean_size": 8.5}, "r²SCAN-D4 against ωB97M-V": {"on_each_member's_sign": {"agree": 24, "disagree": 0}, "on_each_pair's_order": {"agree": 262, "disagree": 5, "too_close_to_tell": 9}, "mean_difference": -0.155, "mean_absolute_difference_as_percent_of_the_mean_size": 1.5, "mean_absolute_difference_in_changes_between_members_as_percent_of_their_mean_size": 11.3}, "B2GP-PLYP-D3(BJ) against ωB97M-V": {"on_each_member's_sign": {"agree": 24, "disagree": 0}, "on_each_pair's_order": {"agree": 268, "disagree": 0, "too_close_to_tell": 8}, "mean_difference": -0.0604, "mean_absolute_difference_as_percent_of_the_mean_size": 0.6, "mean_absolute_difference_in_changes_between_members_as_percent_of_their_mean_size": 5.3}, "CCSD(T) against ωB97M-V": {"on_each_member's_sign": {"agree": 23, "disagree": 0}, "on_each_pair's_order": {"agree": 242, "disagree": 1, "too_close_to_tell": 10}, "mean_difference": 0.0339, "mean_absolute_difference_as_percent_of_the_mean_size": 0.5, "mean_absolute_difference_in_changes_between_members_as_percent_of_their_mean_size": 7.7}}}, {"quantity": "the threshold at 0 K of dissociative attachment, with the electron on what remains, in eV", "methods_and_checks": ["A threshold is the least energy that an electron has to bring for the parts at rest, with no barrier or resonance calculated, and a negative one means that the step gives out energy. Single points in PySCF, in a triple-zeta basis with diffuse functions (quadruple zeta for CCSD(T)), on ωB97X-D3(BJ) structures, with a shared spin–orbit shift and, unless the value is vertical, zero-point energy. A member may never have been made. Each ion has the lowest form that any start reached. Other isomers weren't searched for, and may lie lower. Thresholds of attachment aren't checked against measurements."], "members": [{"member": "e⁻ + H2Se → SeH⁻ + H (X = H)", "ωB97M-V": 1.18, "PBE0-D3(BJ)": 1.14, "r²SCAN-D4": 1.16, "B2GP-PLYP-D3(BJ)": 1.14, "CCSD(T)": 1.17}, {"member": "e⁻ + SeMe2 → SeMe⁻ + CH3 (X = Me)", "ωB97M-V": 0.94, "PBE0-D3(BJ)": 0.96, "r²SCAN-D4": 0.78, "B2GP-PLYP-D3(BJ)": 0.89, "CCSD(T)": 0.89}, {"member": "e⁻ + Se(iPr)2 → Se(iPr)⁻ + iPr (X = iPr, isopropyl)", "ωB97M-V": 0.69, "PBE0-D3(BJ)": 0.67, "r²SCAN-D4": 0.49, "B2GP-PLYP-D3(BJ)": 0.69, "CCSD(T)": 0.71}, {"member": "e⁻ + Se(tBu)2 → Se(tBu)⁻ + tBu (X = tBu, tert-butyl)", "ωB97M-V": 0.48, "PBE0-D3(BJ)": 0.42, "r²SCAN-D4": 0.24, "B2GP-PLYP-D3(BJ)": 0.5, "CCSD(T)": 0.51}, {"member": "e⁻ + Se(CF3)2 → Se(CF3)⁻ + CF3 (X = CF3, trifluoromethyl)", "ωB97M-V": -0.19, "PBE0-D3(BJ)": -0.26, "r²SCAN-D4": -0.32, "B2GP-PLYP-D3(BJ)": -0.32, "CCSD(T)": -0.26}, {"member": "e⁻ + Se(vinyl)2 → Se(vinyl)⁻ + C2H3 (X = vinyl, vinyl)", "ωB97M-V": 0.98, "PBE0-D3(BJ)": 0.99, "r²SCAN-D4": 0.81, "B2GP-PLYP-D3(BJ)": 0.99, "CCSD(T)": 0.95}, {"member": "e⁻ + SePh2 → SePh⁻ + Ph (X = Ph)", "ωB97M-V": 0.87, "PBE0-D3(BJ)": 0.84, "r²SCAN-D4": 0.64, "B2GP-PLYP-D3(BJ)": 0.93}, {"member": "e⁻ + Se(SiH3)2 → Se(SiH3)⁻ + SiH3 (X = SiH3, silyl)", "ωB97M-V": 0.66, "PBE0-D3(BJ)": 0.61, "r²SCAN-D4": 0.47, "B2GP-PLYP-D3(BJ)": 0.67, "CCSD(T)": 0.58}, {"member": "e⁻ + Se(SiMe3)2 → Se(SiMe3)⁻ + SiMe3 (X = SiMe3, trimethylsilyl)", "ωB97M-V": 1.2, "PBE0-D3(BJ)": 1.13, "r²SCAN-D4": 0.99, "B2GP-PLYP-D3(BJ)": 1.17, "CCSD(T)": 1.08}, {"member": "e⁻ + SeF2 → SeF⁻ + F (X = F)", "ωB97M-V": 1.33, "PBE0-D3(BJ)": 1.3, "r²SCAN-D4": 1.4, "B2GP-PLYP-D3(BJ)": 1.29, "CCSD(T)": 1.33}, {"member": "e⁻ + SeCl2 → SeCl⁻ + Cl (X = Cl)", "ωB97M-V": 0.06, "PBE0-D3(BJ)": 0.17, "r²SCAN-D4": 0.18, "B2GP-PLYP-D3(BJ)": 0.02, "CCSD(T)": -0.01}, {"member": "e⁻ + SeBr2 → SeBr⁻ + Br (X = Br)", "ωB97M-V": -0.52, "PBE0-D3(BJ)": -0.3, "r²SCAN-D4": -0.29, "B2GP-PLYP-D3(BJ)": -0.44, "CCSD(T)": -0.52}, {"member": "e⁻ + SeI2 → SeI⁻ + I (X = I)", "ωB97M-V": -1.04, "PBE0-D3(BJ)": -0.8, "r²SCAN-D4": -0.84, "B2GP-PLYP-D3(BJ)": -0.89, "CCSD(T)": -1.01}, {"member": "e⁻ + Se(NCO)2 → Se(NCO)⁻ + NCO (X = NCO, isocyanato)", "ωB97M-V": -0.11, "PBE0-D3(BJ)": -0.03, "r²SCAN-D4": -0.07, "B2GP-PLYP-D3(BJ)": -0.01, "CCSD(T)": -0.12}, {"member": "e⁻ + Se(NH2)2 → Se(NH2)⁻ + NH2 (X = NH2, amido)", "ωB97M-V": 0.98, "PBE0-D3(BJ)": 1.0, "r²SCAN-D4": 0.86, "B2GP-PLYP-D3(BJ)": 0.94, "CCSD(T)": 0.92}, {"member": "e⁻ + Se(NHMe)2 → Se(NHMe)⁻ + NHMe (X = NHMe, methylamido)", "ωB97M-V": 0.75, "PBE0-D3(BJ)": 0.75, "r²SCAN-D4": 0.6, "B2GP-PLYP-D3(BJ)": 0.75, "CCSD(T)": 0.74}, {"member": "e⁻ + Se(NMe2)2 → Se(NMe2)⁻ + NMe2 (X = NMe2, dimethylamido)", "ωB97M-V": 0.38, "PBE0-D3(BJ)": 0.39, "r²SCAN-D4": 0.21, "B2GP-PLYP-D3(BJ)": 0.42, "CCSD(T)": 0.41}, {"member": "e⁻ + Se(NEtMe)2 → Se(NEtMe)⁻ + NEtMe (X = NEtMe, ethylmethylamido)", "ωB97M-V": 0.3, "PBE0-D3(BJ)": 0.31, "r²SCAN-D4": 0.12, "B2GP-PLYP-D3(BJ)": 0.34, "CCSD(T)": 0.33}, {"member": "e⁻ + Se(OH)2 → Se(OH)⁻ + OH (X = OH, hydroxo)", "ωB97M-V": 1.13, "PBE0-D3(BJ)": 1.13, "r²SCAN-D4": 1.12, "B2GP-PLYP-D3(BJ)": 1.11, "CCSD(T)": 1.13}, {"member": "e⁻ + Se(OMe)2 → Se(OMe)⁻ + OCH3 (X = OMe, methoxo)", "ωB97M-V": 0.55, "PBE0-D3(BJ)": 0.51, "r²SCAN-D4": 0.48, "B2GP-PLYP-D3(BJ)": 0.63, "CCSD(T)": 0.65}, {"member": "e⁻ + Se(OEt)2 → Se(OEt)⁻ + OEt (X = OEt, ethoxo)", "note": "OEt keeps 1 imaginary mode, of up to 64i cm⁻¹, which pushing the atoms that way didn't remove.", "ωB97M-V": 0.52, "PBE0-D3(BJ)": 0.49, "r²SCAN-D4": 0.46, "B2GP-PLYP-D3(BJ)": 0.62, "CCSD(T)": 0.64}, {"member": "e⁻ + Se(OiPr)2 → Se(OiPr)⁻ + OiPr (X = OiPr, isopropoxo)", "ωB97M-V": 0.64, "PBE0-D3(BJ)": 0.61, "r²SCAN-D4": 0.57, "B2GP-PLYP-D3(BJ)": 0.73, "CCSD(T)": 0.75}, {"member": "e⁻ + Se(SH)2 → Se(SH)⁻ + SH (X = SH, sulfanyl)", "ωB97M-V": 0.21, "PBE0-D3(BJ)": 0.33, "r²SCAN-D4": 0.28, "B2GP-PLYP-D3(BJ)": 0.2, "CCSD(T)": 0.14}, {"member": "e⁻ + Se(SMe)2 → Se(SMe)⁻ + SMe (X = SMe, methanethiolato)", "ωB97M-V": 0.29, "PBE0-D3(BJ)": 0.39, "r²SCAN-D4": 0.33, "B2GP-PLYP-D3(BJ)": 0.31, "CCSD(T)": 0.24}], "agreement": {"margin": 0.05, "all methods": {"on_each_member's_sign": {"agree": 22, "disagree": 0, "too_close_to_tell": 2}, "on_each_pair's_order": {"agree": 244, "disagree": 10, "too_close_to_tell": 22}}, "PBE0-D3(BJ) against ωB97M-V": {"on_each_member's_sign": {"agree": 23, "disagree": 0, "too_close_to_tell": 1}, "on_each_pair's_order": {"agree": 259, "disagree": 0, "too_close_to_tell": 17}, "mean_difference": 0.0196, "mean_absolute_difference_as_percent_of_the_mean_size": 8.8, "mean_absolute_difference_in_changes_between_members_as_percent_of_their_mean_size": 13.8}, "r²SCAN-D4 against ωB97M-V": {"on_each_member's_sign": {"agree": 24, "disagree": 0}, "on_each_pair's_order": {"agree": 248, "disagree": 6, "too_close_to_tell": 22}, "mean_difference": -0.0671, "mean_absolute_difference_as_percent_of_the_mean_size": 19.7, "mean_absolute_difference_in_changes_between_members_as_percent_of_their_mean_size": 24.1}, "B2GP-PLYP-D3(BJ) against ωB97M-V": {"on_each_member's_sign": {"agree": 22, "disagree": 0, "too_close_to_tell": 2}, "on_each_pair's_order": {"agree": 259, "disagree": 0, "too_close_to_tell": 17}, "mean_difference": 0.0167, "mean_absolute_difference_as_percent_of_the_mean_size": 7.5, "mean_absolute_difference_in_changes_between_members_as_percent_of_their_mean_size": 11.2}, "CCSD(T) against ωB97M-V": {"on_each_member's_sign": {"agree": 22, "disagree": 0, "too_close_to_tell": 1}, "on_each_pair's_order": {"agree": 237, "disagree": 2, "too_close_to_tell": 14}, "mean_difference": -0.00696, "mean_absolute_difference_as_percent_of_the_mean_size": 7.3, "mean_absolute_difference_in_changes_between_members_as_percent_of_their_mean_size": 10.7}}}]}